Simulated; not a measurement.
{"formula": "Ti3TaMo8", "space_group": "Immm", "property": "electric field gradients and quadrupole couplings", "method": {"name": "r²SCAN", "program": "dft", "known_error": "In our tests on 74 crystals, 83 quadrupole couplings of various elements lay typically 10% from the measured ones, and within 25% four times in five, though small ones can be far off."}, "notes": ["The gradients are for atoms at rest. Vzz is the tensor's principal value of largest size. A coupling is the size of eQVzz/h, for the isotope's tabulated quadrupole moment Q (Stone, IAEA, INDC(NDS)-0833, 2021). A site's number counts its element's sites in the structure's order.", "Spin–orbit coupling is left out, which can move the gradients at and beside Ta. In our tests it moved some heavy elements' by next to nothing, and Bi's in Bi₂Se₃ by over half."], "caution": "Some of these results are doubtful; see the notes after them.", "structure": {"cell": {"a": 4.451, "b": 8.897, "c": 9.61}, "sites": [["Ti", "2a", 0, 0, 0], ["Ti", "4h", 0, 0.2516, 0.5], ["Ta", "2d", 0.5, 0, 0.5], ["Mo", "4i", 0, 0, 0.3269], ["Mo", "4j", 0.5, 0, 0.1721], ["Mo", "8l", 0, 0.2501, 0.1736]], "relaxed_in": "r²SCAN", "starting_structure": "a guess, made by putting other elements into another crystal's structure, and relaxing or resizing it with learned potentials"}, "values": {"sites": {"Ti1": {"Vzz_1e21_V_per_m2": 0.5, "asymmetry": 0.4, "Vzz_axis": "along b", "isotope": "49Ti", "quadrupole_coupling_size_MHz": 2.99, "highest_NQR_line_MHz": 0.631}, "Ti2": {"Vzz_1e21_V_per_m2": -0.54, "asymmetry": 0.67, "Vzz_axis": "along c", "isotope": "49Ti", "quadrupole_coupling_size_MHz": 3.21, "highest_NQR_line_MHz": 0.655}, "Ta": {"Vzz_1e21_V_per_m2": -1.96, "asymmetry": 0.24, "isotope": "181Ta", "quadrupole_coupling_size_MHz": 150, "highest_NQR_line_MHz": 31.9}, "Mo1": {"Vzz_1e21_V_per_m2": -1.16, "asymmetry": 0.2, "isotope": "95Mo", "quadrupole_coupling_size_MHz": 0.616, "highest_NQR_line_MHz": 0.183}, "Mo2": {"Vzz_1e21_V_per_m2": null}, "Mo3": {"Vzz_1e21_V_per_m2": -0.84, "asymmetry": 0.88, "isotope": "95Mo", "quadrupole_coupling_size_MHz": 0.446, "highest_NQR_line_MHz": 0.12}}}, "ground_state": {"method": "r²SCAN", "program": "dft", "energy_above_hull_meV_per_atom": 1, "magnetic_order": "none"}, "notes_on_the_results": {"notes": ["In 10²¹ V/m², Vzz comes out as +0.23 (asymmetry 0.85) at Mo2. That isn't given as a value, since it changes much with the k-points.", "At Ti1, a coarser mesh of k-points changes the gradient by 11%.", "At Ti2, a coarser mesh of k-points changes the gradient by 14%.", "At Ta, Mo1 and Mo3, a coarser mesh of k-points may change the gradient by up to a quarter, or by 0.04 × 10²¹ V/m² where it is small.", "Where the asymmetry is near 1, Vzz's sign and axis say little."]}, "run_times": {"this_property": ["r²SCAN single point with electric field gradients, 2 runs (12 atoms): 11 s (540 k-points) and 21 s (1,029 k-points) on 16 vCPUs (AMD EPYC)."]}}